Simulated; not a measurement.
{"formula": "C20H28Br2N8", "space_group": "P-1", "property": "orbital make-up of the electronic states", "method": {"name": "r²SCAN+rVV10, with Löwdin's projections of the states", "program": "our DFT code", "known_error": "In our tests on 61 crystals, our DFT code and VASP agreed within 0.05 eV on a centre and 1 point on a share nine times in ten, but another choice of orbitals often changes a share by 10 to 60% of itself, and typically moves a centre by 0.1 eV, or by 0.3 for an early metal's d and 0.7 for a metal's p."}, "notes": ["Our DFT code projects the states on free atoms' orbitals, made orthogonal by Löwdin's method, and our own script averages over energy, so counts and shares are approximate.", "A shell's centre is the mean energy of the middle 80% of its filled states, over all its element's atoms, and its marks are the means around their 10% and 90% points. Its count includes its share of the bonds, so a formally empty shell has one too.", "Energies are from the valence-band top, and states are counted down to −12 eV. A shell may have gaps between its marks, so its centre is a mean and needn't be a level. Weight in a distant band can pull a mark far out, and the centre too.", "The shares of the highest filled and the lowest empty state are means over any states that are degenerate with them. Those within 0.3 eV can differ, since a flatter band nearby can outweigh that state.", "The rest of the states lies in shells that aren't named, such as most elements' outer s, or in no orbital, as between the atoms.", "These states are calculated without spin–orbit coupling, which would split Br 4p.", "The remaining notes are on the crystal's structure and ground state.", "In a crystal of molecules, the gap in r²SCAN+rVV10 was typically 35 to 45% narrower than by G₀W₀ in our tests."], "caution": "Some of these results are doubtful; see the notes after them.", "values": {"filled_shells": {"C 2p": {"electrons_per_atom": 2.9, "centre_eV": -4.88, "lower_mark_eV": -9.1, "upper_mark_eV": -1.9}, "H 1s": {"electrons_per_atom": 0.7, "centre_eV": -5.26, "lower_mark_eV": -9.9, "upper_mark_eV": -2.5}, "N 2p": {"electrons_per_atom": 3.1, "centre_eV": -4.45, "lower_mark_eV": -10.0, "upper_mark_eV": -1.6}, "Br 4p": {"electrons_per_atom": 5.1, "centre_eV": -1.92, "lower_mark_eV": -4.9, "upper_mark_eV": -0.9}}, "shares_within_0.3_eV_of_the_valence_band_top_percent": {"C 2p": 65, "N 2p": 34, "the rest": 1}, "shares_within_0.3_eV_of_the_conduction_band_bottom_percent": {"C 2p": 62, "N 2p": 34, "H 1s": 1, "the rest": 4}, "shares_of_the_highest_filled_state_percent": {"C 2p": 67, "N 2p": 32, "the rest": 1}, "shares_of_the_lowest_empty_state_percent": {"C 2p": 64, "N 2p": 32, "H 1s": 1, "the rest": 4}}, "structure": {"cell": {"a": 4.476, "b": 5.608, "c": 21.523, "alpha": 86.76, "beta": 84.84, "gamma": 80}, "sites": [["C", "2i", 0.009, 0.2148, 0.4642], ["C", "2i", 0.0265, 0.3223, 0.1654], ["C", "2i", 0.0595, 0.7588, 0.2973], ["C", "2i", 0.0747, 0.3601, 0.7532], ["C", "2i", 0.119, 0.0022, 0.0867], ["C", "2i", 0.1643, 0.4575, 0.212], ["C", "2i", 0.2061, 0.792, 0.4857], ["C", "2i", 0.2182, 0.006, 0.4497], ["C", "2i", 0.2623, 0.1274, 0.1335], ["C", "2i", 0.4503, 0.0096, 0.398], ["H", "2i", 0.0135, 0.3807, 0.4361], ["H", "2i", 0.0483, 0.122, 0.0471], ["H", "2i", 0.0716, 0.0808, 0.8929], ["H", "2i", 0.0776, 0.5494, 0.8701], ["H", "2i", 0.157, 0.7612, 0.81], ["H", "2i", 0.1791, 0.6225, 0.3287], ["H", "2i", 0.2141, 0.8793, 0.2775], ["H", "2i", 0.1809, 0.2194, 0.7856], ["H", "2i", 0.253, 0.4539, 0.7307], ["H", "2i", 0.2762, 0.3276, 0.2461], ["H", "2i", 0.3417, 0.5483, 0.1875], ["H", "2i", 0.3599, -0.0052, 0.1687], ["H", "2i", 0.3677, 0.6311, 0.4735], ["H", "2i", 0.4486, 0.2096, 0.1099], ["N", "2i", 0.1808, 0.0928, 0.665], ["N", "2i", 0.2818, 0.8623, 0.6797], ["N", "2i", 0.3397, 0.1822, 0.6175], ["N", "2i", 0.4839, 0.2062, 0.3601], ["Br", "2i", 0.4073, 0.7303, 0.0497]], "relaxed_in": "r²SCAN+rVV10", "starting_structure": "a measured one from the Crystallography Open Database"}, "ground_state": {"method": "r²SCAN+rVV10", "program": "our DFT code", "energy_above_hull_meV_per_atom": 238, "magnetic_order": "none"}, "notes_on_the_results": {"notes": ["What a shell has below the lowest energy that is counted, as in the 2s bands of N, O and F, is left out, so its count can be short. That limit may run through a band here, so the marks and centres of N 2p may depend on it.", "The remaining notes are on the crystal's structure and ground state.", "Its volume ends 5% smaller than in the measured structure from which it began. The calculation leaves out thermal and zero-point expansion."]}, "run_times": {"this_property": ["Our DFT code, r²SCAN+rVV10 single point with density of states (58 atoms, 90 k-points, 390-point k-mesh for the density of states): 4.3 min on 16 vCPUs (Intel Xeon)."]}}